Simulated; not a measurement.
{"formula": "PdIrVO6", "space_group": "P-31c", "property": "spin–orbit splittings at the band edges", "method": {"name": "r²SCAN with spin–orbit coupling", "program": "dft", "known_error": "In our tests on 11 semiconductors with no atom heavier than tellurium, r²SCAN's split-off energies were typically 5% under the measured ones (in Carrier and Wei, arXiv:cond-mat/0403409), while its gaps are usually too narrow, and its spin splittings have had only one test against measurement (Sakano et al., arXiv:1205.3005)."}, "notes": ["The bands, and so the gap, were made self-consistent with spin–orbit coupling, with no atom moved.", "The crystal has an inversion, which with time reversal keeps every level twofold, so no band's spins are split.", "Coordinates of k are in the reciprocal axes of the conventional cell.", "The remaining notes are on the crystal's structure and ground state.", "The ground state's two gaps alone don't show whether spin–orbit coupling has inverted the bands.", "With spin–orbit coupling a gap in r²SCAN is usually too narrow, unless the bands are inverted, so it needn't be nearer the real one than the gap without."], "caution": "Some of these results are doubtful; see the notes after them.", "values": {"r²SCAN_gap_without_the_coupling_eV": 0.2, "r²SCAN_gap_with_the_coupling_eV": 0.07, "valence_top_at": "near k = (0.33, −0.17, 0.42)", "conduction_bottom_at": "M", "valence_spin_splitting_meV": 0, "valence_spin_splitting_coefficient_α_eV_Å": 0, "conduction_spin_splitting_meV": 0, "conduction_spin_splitting_coefficient_α_eV_Å": 0}, "structure": {"cell": {"a": 4.865, "c": 8.974}, "sites": [["Pd", "2b", 0, 0, 0], ["Ir", "2c", "1/3", "2/3", 0.25], ["V", "2d", "2/3", "1/3", 0.25], ["O", "12i", 0.0157, 0.3506, 0.6293]], "relaxed_in": "r²SCAN", "starting_structure": "a calculated one from the Alexandria database"}, "ground_state": {"method": "r²SCAN", "program": "dft", "energy_above_hull_meV_per_atom": 92, "magnetic_order": "none"}, "notes_on_the_results": {"notes": ["In so narrow a gap the coupling may have inverted the bands, which this calculation doesn't check.", "Without the coupling, neither edge is a threefold level that lies clear of the other bands, so no split-off energy is given.", "The remaining notes are on the crystal's structure and ground state.", "In r²SCAN, a gap as narrow as this crystal's is often half the real one, or less."]}, "run_times": {"this_property": ["r²SCAN+SOC single point with band energies (18 atoms, 108 k-points, with a search for the band edges over many further k-points): 7 s on 16 vCPUs (AMD EPYC)."]}}